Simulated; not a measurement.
{"formula": "La2NiSnN", "space_group": "P2_1/m", "property": "orbital make-up of the electronic states", "method": {"name": "r²SCAN, with Löwdin's projections of the states", "program": "our DFT code", "known_error": "In our tests on 61 crystals, our DFT code and VASP agreed within 0.05 eV on a centre and 1 point on a share nine times in ten, but another choice of orbitals often changes a share by 10 to 60% of itself, and typically moves a centre by 0.1 eV, or by 0.3 for an early metal's d and 0.7 for a metal's p."}, "notes": ["Our DFT code projects the states on free atoms' orbitals, made orthogonal by Löwdin's method, and our own script averages over energy, so counts and shares are approximate.", "A shell's centre is the mean energy of the middle 80% of its filled states, over all its element's atoms, and its marks are the means around their 10% and 90% points. Its count includes its share of the bonds, so a formally empty shell has one too.", "What a shell has below the lowest energy that is counted, as in the 2s bands of N, O and F, is left out, so its count can be short.", "Energies are from the Fermi level, and states are counted down to −12 eV, or −17 for Sn 5s. A shell may have gaps between its marks, so its centre is a mean and needn't be a level. Weight in a distant band can pull a mark far out, and the centre too.", "Densities of states are of both spins, and are converged to about 5%, except beside narrow peaks and in dips. Those at the Fermi level are averaged over about 0.1 eV, so beside a steep edge they take in its tail.", "The rest of the states lies in shells that aren't named, such as most elements' outer s, or in no orbital, as between the atoms. Most metals' empty p shells aren't projected on, so their neighbours' counts and shares take in part of that weight.", "The d shell of La is wide enough to take in part of the neighbours' states, so its weight in the filled states and at the Fermi level can be too high.", "The f shell of La is empty in the free atom, so its count is mixed in from other states, and its weight in the filled states and at the Fermi level depends much on the projection.", "These states are calculated without spin–orbit coupling, which would split Sn 5p."], "values": {"filled_shells": {"La 5d": {"electrons_per_atom": 1.8, "centre_eV": -2.19, "lower_mark_eV": -5.1, "upper_mark_eV": -0.4}, "La 4f": {"electrons_per_atom": 0.2, "centre_eV": -1.73, "lower_mark_eV": -3.9, "upper_mark_eV": -0.3}, "Ni 3d": {"electrons_per_atom": 8.8, "centre_eV": -1.64, "lower_mark_eV": -3.3, "upper_mark_eV": -0.6}, "Sn 5s": {"electrons_per_atom": 1.4, "centre_eV": -7.07, "lower_mark_eV": -7.7, "upper_mark_eV": -4.5}, "Sn 5p": {"electrons_per_atom": 3.1, "centre_eV": -1.58, "lower_mark_eV": -3.2, "upper_mark_eV": -0.3}, "N 2p": {"electrons_per_atom": 4.0, "centre_eV": -3.32, "lower_mark_eV": -4.2, "upper_mark_eV": -1.1}}, "states_at_the_fermi_level_per_eV_per_atom": 0.34, "mean_states_per_eV_per_atom_in_ranges_from_the_fermi_level": {"−1.5 to 0 eV": 1.01, "−0.3 to 0 eV": 0.59, "0 to 0.3 eV": 0.26, "0 to 1.5 eV": 0.49}, "shares_at_the_fermi_level_percent": {"Ni 3d": 31, "Sn 5p": 27, "La 5d": 24, "La 4f": 6, "N 2p": 5, "Sn 5s": 1, "the rest": 5}, "states_at_the_fermi_level_per_eV_per_atom_of_its_element": {"La 5d": 0.21, "La 4f": 0.048, "Ni 3d": 0.53, "Sn 5s": 0.016, "Sn 5p": 0.47, "N 2p": 0.091}}, "structure": {"cell": {"a": 6.917, "b": 3.899, "c": 8.976, "beta": 108.83}, "sites": [["La", "2e", 0.2095, 0.25, 0.368], ["La", "2e", 0.2139, 0.25, 0.9727], ["Ni", "2e", 0.5631, 0.25, 0.7662], ["Sn", "2e", 0.6913, 0.25, 0.3072], ["N", "2e", 0.8507, 0.25, 0.8419]], "relaxed_in": "r²SCAN", "starting_structure": "a calculated one from the Alexandria database"}, "ground_state": {"method": "r²SCAN", "program": "our DFT code", "energy_above_hull_meV_per_atom": 32, "magnetic_order": "none"}, "notes_on_the_results": {"notes": ["Within 1.5 eV of the Fermi level the density of states, per eV and atom and averaged over about 0.1 eV, is highest (1.78) at the lower end of that range. Within 1.5 eV of the Fermi level it is lowest (0.25) at +0.20 eV."]}, "run_times": {"this_property": ["Our DFT code, r²SCAN single point with density of states (10 atoms, 270 k-points, 1,360-point k-mesh for the density of states): 50 s on 16 vCPUs (AMD EPYC)."]}}